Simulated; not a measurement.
{"formula": "W5B21", "space_group": "P6_3/m", "property": "the elastic constants, and the bulk, shear and Young's moduli", "method": {"name": "small strains, starting from the crystal as relaxed in revPBE", "program": "our DFT code", "run_in": "revPBE", "as_run": ["Our DFT code strained the relaxed crystal, in revPBE."], "by_quantity": ["elastic constant C₁₁, elastic constant C₁₂, elastic constant C₁₃, elastic constant C₃₃, elastic constant C₄₄, elastic constant C₆₆: revPBE; in the model cell's axes, which needn't be the real crystal's"], "in_general": "The cell is strained slightly along each independent direction, its atoms are relaxed, and the elastic constants are read from the stresses, in the ground state's own method and magnetic order. The moduli are Hill's means for a dense polycrystal at 0 K. They say how a perfect crystal gives at first, and nothing of when it yields or breaks. Our DFT code, VASP or ABINIT gives the forces and stresses, and our own scripts fit the constants to them. Outside our DFT code they also relax the atoms, and they correct VASP's stress for its cutoff.", "caveats": ["The compound usually called WB₄ is really about WB₄.₂, with triangles of B in place of a third of the W on one site, at random. This is an ordered model of it. Stoichiometric WB₄, made under high pressure, is calculated apart."]}, "notes": ["Our DFT code strained the relaxed crystal, in revPBE."], "structure": {"cell": {"a": 9.033, "c": 6.385}, "sites": [["W", "2a", 0, 0, 0.25], ["W", "2c", "1/3", "2/3", 0.25], ["W", "6h", -0.0016, 0.3352, 0.25], ["B", "6h", 0.548, 0.3364, 0.25], ["B", "12i", 0.1106, 0.2225, 0.0017], ["B", "12i", 0.1109, 0.554, -0.0052], ["B", "12i", 0.2197, 0.4439, -0.0041]], "relaxed_in": "revPBE", "starting_structure": "a guess, made by ordering the partly filled sites of the structure that Lech et al. measured in 2015"}, "values": {"bulk_modulus_in_GPa": 276, "shear_modulus_in_GPa": 237, "Young's_modulus_in_GPa": 553}, "notes_on_the_results": {"notes": ["Elastic constants in GPa (atoms relaxed under strains of about 2%, x along a and y in the plane of a and b): C₁₁ = 598, C₁₂ = 106, C₁₃ = 140, C₃₃ = 518, C₄₄ = 252.", "A polycrystal, by Hill's mean: bulk modulus 276 GPa, shear modulus 237 GPa, Young's modulus 553 GPa, Poisson's ratio 0.17."]}, "run_times": {"this_calculation": ["Our DFT code, revPBE relaxation in a fixed cell for the elastic constants, 4 runs (52 atoms, 704 k-points): from 97 s (5 steps) to 12 min (7 steps) on 16 vCPUs, summing to 25 min."]}}